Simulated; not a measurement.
{"formula": "SrTeSe3", "space_group": "Pnma", "property": "point defect", "of": {"defect": "Se vacancy", "site": ["Se", "4c", 0.4711, 0.25, 0.1231]}, "method": {"name": "HSE06 supercell at one k-point, with the atoms held where r²SCAN+rVV10 left them after a search in PBEsol, and corrected for its size", "program": "VASP 6.6.1, with our DFT code for the band gap and the permittivities, our DFT code for the step to the valence-band top, and pydefect 0.10.1 for the correction", "known_error": "Seven anion vacancies' levels were 0.5 eV from measured ones on average. Any check of this hybrid's levels against measurement, here or in the notes, used r²SCAN's step from the supercell's highest filled level to the valence-band top. None was repeated with the hybrid's own step, which is used here. That step is calculated in our DFT code, and is taken to be the same in VASP."}, "notes": ["The remaining notes are on the crystal's structure and ground state.", "The ground state's band edges weren't searched for again with spin–orbit coupling, so its gap with that may be too wide. The ground state's two gaps alone don't show whether spin–orbit coupling has inverted the bands."], "caution": "Some of these results are doubtful; see the notes after them.", "structure": {"cell": {"a": 8.624, "b": 4.186, "c": 14.919}, "sites": [["Sr", "4c", 0.0916, 0.25, 0.1743], ["Te", "4c", 0.3311, 0.25, 0.9357], ["Se", "4c", 0.1867, 0.25, 0.7819], ["Se", "4c", 0.3603, 0.25, 0.4996], ["Se", "4c", 0.4711, 0.25, 0.1231]], "relaxed_in": "r²SCAN+rVV10", "starting_structure": "a calculated one from the Alexandria database"}, "values": {"host_band_gap_eV": 0.35, "stable_charges": [2, 0], "further_charges_may_be_stable": true, "transition_levels": [{"charges": "+2/0", "above_valence_band_eV": 0.13, "below_conduction_band_eV": 0.22}]}, "ground_state": {"method": "r²SCAN+rVV10", "program": "our DFT code", "energy_above_hull_meV_per_atom": 23, "magnetic_order": "none"}, "notes_on_the_results": {"notes": ["Charges from +2 to 0 were calculated, in a supercell of 60 atoms whose images lie 9.6 Å apart. There, at one mean-value k-point, away from Γ, VASP relaxed ten defect structures with PBEsol, and then, with r²SCAN+rVV10, the best at each charge that the defect held. A relaxation stops, often at its first step in the second functional, once it is predicted to gain under 4 meV more in the first or 8 meV in the second, and that gain is counted. One that runs out of steps may have up to 50 meV left. The size correction (after Kumagai and Oba) uses a static permittivity taken as 25 to over 200 by axis. In our DFT code's perturbation theory with r²SCAN a polar vibration is too near zero in frequency to fix the permittivity, and that vibration is taken as real and very soft. That functional gives this crystal a direct gap of only 0.37 eV, so the permittivity is a rough one, from a coarse k-mesh that avoids the points of high symmetry. Of three sites it is on the one that is lowest at a charge of +2, by 0.16 and 0.57 eV in PBEsol. Its other charges were started only there, and on another site its levels may differ.", "VASP then ran HSE06 on three of the defect's structures and on the perfect cell, with the atoms held. Those are the states that were stable in r²SCAN or might become so, and the hybrid hasn't tested any other charge. The valence-band top is the perfect cell's highest level, moved by HSE06's own step from its k-point to the true top, and the gap of 0.3 eV is HSE06's by our DFT code. These values leave out spin–orbit coupling, which narrows the ground state's gap by 0.06 eV. The step from the perfect cell's highest filled level to the valence-band top is 0.30 eV, by two HSE06 runs in our DFT code on r²SCAN+rVV10's structures: the perfect supercell at its one k-point, and the crystal's own cell on a k-mesh. Having only one k-point shifts that level, usually downwards through the exact exchange, and counting the step from it cancels that error.", "As the Fermi level rises through the gap, the defect's charge goes from +2 to 0. (+2/0) lies 0.13 eV above the valence-band top and 0.22 eV below the conduction-band bottom. It takes more than one electron at once (negative U), and there the charge +1 lies at most 0.13 eV higher (as 0 with a free hole). No negative state was found to be stable in the gap.", "Counting from the valence-band top, the study from r²SCAN+rVV10's energies, in the same gap, has (+2/0) at 0.16 eV.", "At a charge of +2, its 3 nearest Te (at first 2.84 to 3.05 Å away) move by under 0.05 Å on average, its 2 nearest Sr (at first 3.20 to 3.36 Å away) move about 0.1 Å outwards, and its 2 nearest Se (at first 3.44 Å away) move about 0.1 Å inwards. At a charge of 0, its 3 nearest Te (at first 2.84 to 3.05 Å away) move by up to 0.1 Å outwards and 0.4 Å inwards, its 2 nearest Sr (at first 3.20 to 3.36 Å away) move about 0.1 Å outwards, and its 2 nearest Se (at first 3.44 Å away) move about 0.05 Å inwards.", "No run was made at a negative charge, since the search stops where PBEsol shows no level of the defect's own for more electrons, so such a state isn't ruled out. That near the valence-band top, and at so high a charge, (+2/0) may not lie in the gap at all, given the error of the correction for the cell's size.", "The remaining notes are on the crystal's structure and ground state.", "The crystal lies 23 meV per atom above another structure of this formula, one built by analogy with a form of SrBiSe₃, in space group P2_12_12_1.", "In r²SCAN+rVV10, a gap as narrow as this crystal's is often half the real one, or less."]}, "run_times": {"this_property": ["Our DFT code, r²SCAN single point, 2 runs (20 atoms): 15 s (16 k-points) and 29 s (72 k-points) on 4 vCPUs (AMD EPYC).", "Our DFT code, r²SCAN single point with band energies, 4 runs (20 atoms, 48 k-points): from 12 s (bands at 11 k-points) to 28 s (bands at 80 k-points) on 16 vCPUs (AMD EPYC), summing to 70 s.", "Our DFT code, r²SCAN single point with band energies (20 atoms, 32 k-points, bands at 4 k-points): 33 s on 4 vCPUs (Intel Xeon).", "Our DFT code, HSE06 single point with band energies, 3 runs (20 atoms, 32 k-points): from 7.7 min (bands at 8 k-points) to 8.8 min (bands at 7 k-points) on 32 vCPUs (Intel Xeon), summing to 24 min.", "Our DFT code, r²SCAN DFPT permittivity and Born charges with their ground state (20 atoms, 24 k-points): 16 min on 16 vCPUs (Intel Xeon).", "Our DFT code, r²SCAN DFPT Γ-point phonons with their ground state (20 atoms, 24 k-points): 89 min on 16 vCPUs (Intel Xeon).", "pydefect, finite-size charge corrections, 14 runs: 2 to 12 s each on 4 vCPUs, summing to 54 s.", "Our DFT code, HSE06 single point of the perfect supercell for the step to the valence-band top (60 atoms, 1 k-point): 14 s on 16 vCPUs (Intel Xeon).", "Our DFT code, HSE06 single point with band edges for the step to the valence-band top (20 atoms, 36 k-points): 18 s on 16 vCPUs (Intel Xeon).", "Its runs, timed or not, include those on the perfect crystal, and the semilocal search for the defect's structures."]}}